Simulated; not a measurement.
{"fragment": "CHOH", "formula": "CH2O", "face": "C49-TiSi₂(021)", "about": "Part of a network of reactions for the thermal atomic layer deposition of TiSi2 on itself. The slab was cut from the crystal at rev-vdW-DF2's lattice (a = 3.537, b = 13.585, c = 3.572 Å), and is 8.6 Å thick, with its lowest 56% of atoms held and Si outermost. In rev-vdW-DF2 it had the lowest surface energy, by only 0.1%, of 34 endings of 9 low-index faces that aren't polar, each in its smallest cell, at chemical potentials midway between those of the film's equilibria with its two neighbouring solids. In rev-vdW-DF2's tests of this slab with Cl, CO and an adatom, a finer k-mesh than the energies' moved an energy of adsorption by up to 0.010 eV (0.7%), a wider cell (where the site was the same) by 0.01 eV (0.8%), and more held layers by 0.04 eV (3.3%), where the percentages are of those energies' mean size. By rev-vdW-DF2's static energies this ending would take up more Si even at the film's Si-poor limit, so a lone fragment here binds to a face that would probably be partly covered. The solid TiSi2 of a cycle's reactions is the usual form, against which this one's static energy is -0.015 eV an atom in rev-vdW-DF2. The film is taken to be this form of the crystal, though it may grow in another, or be amorphous.", "method": "Plane-wave PAW DFT. rev-vdW-DF2 made the structures and vibrations, from starts that learned potentials proposed, and r²SCAN+rVV10, optB88-vdW and RPBE are single points on those structures. optB88-vdW is close kin to rev-vdW-DF2, so their agreement shows little, and RPBE has no dispersion, so it binds large fragments too weakly. A star marks what is adsorbed. Each fragment is alone in its cell on a clean face, where a film that grows is crowded and rough. Energies are electronic, with no zero-point energy unless they say so. The slab is Ti30Si60, with its lowest 50 atoms held, in a cell of 1.36 nm² by 22.5 Å, with a dipole correction. Its k-mesh is 2×2 shifted for structures and 3×3 for energies, which are extrapolated from a Gaussian smearing of 0.2 eV. Each energy had a search for lower electronic states. rev-vdW-DF2's also tested for a magnet, and the other methods have spin only where it found one. Free molecules and solids were relaxed in rev-vdW-DF2 too, in cells and meshes of their own, and each method has one cutoff for them and the slab. Atoms count as bonded within 1.22 times the sum of their covalent radii plus 0.1 Å, and hollows of different stacking aren't told apart. Wavenumbers are with the slab held still, so by the reduced mass the stretch of a bond to one of its atoms is too low, by up to about half where that atom is much the lighter.", "search": "The learned potential PET-MAD relaxed 40 starts, which were made by docking it at random sites. It then tried 16 changes to the lowest. Another learned potential relaxed 96 more starts. DFT relaxed 5 of the proposed structures.", "known_errors": ["Against 9 binding energies of H, O and small molecules on Ru, Rh and Ir, derived from measurements, the mean absolute error was 0.33 eV (29% of the mean size) in rev-vdW-DF2, 0.49 (43%) in r²SCAN+rVV10, 0.33 (29%) in optB88-vdW and 0.29 (25%) in RPBE. In rev-vdW-DF2, all of them were too strong. RPBE's error is mostly that of NH₃ and two alkanes, which it binds too weakly or not at all. In rev-vdW-DF2, 7 differences between them of over 0.2 eV (0.61 on average) were 25% off, and 100% had the right sign. So rev-vdW-DF2 missed our pass mark (0.2 eV and 25%, with differences under 50% off and 85% right in sign). Trends between faces are barely tested. No measured case had a halogen, a precursor or a large ligand, or was on Mo or a compound.", "A random 75 early fragments were searched again, about three times as hard and from another seed. In rev-vdW-DF2 that found a state over 0.1 eV lower (3% of a mean formation energy) in 6 of them, by at most 0.8 eV. The larger ones among them had had about 50 to 65 starts on PET-MAD, where later ones have 112."], "formation_energy_eV": {"reaction": "CH4(g) + H2O(g) → CHOH* + 2 H2(g)", "rev-vdW-DF2": 1.49, "r²SCAN+rVV10": 1.64, "optB88-vdW": 1.46, "RPBE": 2.31, "range": "0.85 eV, 49% of their mean size (0.18 eV without RPBE)", "signs": "agree"}, "in_rev-vdW-DF2": {"bonded": "C to 1 Si and 1 Ti; O to 1 Ti", "bonds_to_the_slab_Å": {"C1–Si(s)": [1.85], "C1–Ti(s)": [2.3], "O3–Ti(s)": [2.19]}, "own_bonds_Å": {"C1–H2": 1.1, "C1–O3": 1.46, "O3–H4": 0.99}, "bader_charge_e": -1.11, "bader_charges_e": {"C1": -0.61, "H2": 0.05, "O3": -1.1, "H4": 0.55}, "work_function_eV": {"clean": 4.95, "with_it": 4.76}, "d_band_centre_of_the_bonded_atoms_when_clean_eV": 1.01, "largest_move_of_a_slab_atom_Å": 0.52, "wavenumbers_cm-1": "165 251 310 352 529 567 690 875 1073 1241 2987 3388", "poses_and_their_eV_above_it_on_the_structures_mesh": [["C to 1 Si and 1 Ti; O to 1 Ti", 0.0], ["C to 1 Si and 1 Ti", 0.08], ["C to 1 Si and 1 Ti; O to 1 Ti", 0.11]], "structure_Å": "C1 0.00 0.00 0.88; H2 -0.46 0.35 1.82; O3 0.51 -1.36 1.03; H4 -0.22 -1.98 1.26; Ti(s) -1.30 0.47 -0.96; Si(s) 1.29 1.05 0.07; Ti(s) 1.32 -1.88 -0.94"}, "run_times": ["a search for a fragment's poses with the learned potential PET-MAD (94 atoms): 147 s on 16 vCPUs (AMD EPYC).", "relaxations with a learned potential, and not DFT (94 atoms): 25 s on one shared H100.", "rev-vdW-DF2 relaxation of a slab, 6 runs (90 to 94 atoms): 52 to 85 s each on 16 vCPUs (AMD EPYC, Intel Xeon).", "rev-vdW-DF2 single point on a slab, with a search for lower electronic states, 3 runs (90 to 94 atoms): 19 to 577 s each on 16 vCPUs (AMD EPYC, Intel Xeon).", "r²SCAN+rVV10 single point on a slab, with a search for lower electronic states, 2 runs (90 to 94 atoms): 239 to 350 s each on 16 vCPUs (Intel Xeon).", "optB88-vdW single point on a slab, with a search for lower electronic states, 2 runs (90 to 94 atoms): 45 to 46 s each on 16 vCPUs (AMD EPYC).", "RPBE single point on a slab, with a search for lower electronic states, 2 runs (90 to 94 atoms): 35 to 59 s each on 16 vCPUs (AMD EPYC, Intel Xeon).", "rev-vdW-DF2 force constants of an adsorbate by finite differences in the DFT code (94 atoms): 351 s on 16 vCPUs (AMD EPYC)."]}